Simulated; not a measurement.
{"formula": "KNaVSe3", "space_group": "C2/c", "property": "effective masses", "method": {"name": "r²SCAN+rVV10 without spin–orbit coupling or phonons, as the bare bands' conductivity masses, averaged over each edge's carriers at 300 K", "program": "The DFT code and BoltzTraP2 26.3.1", "known_error": "We have no test on magnets, whose masses depend strongly on the functional."}, "notes": ["A carrier's mass is the harmonic mean over directions.", "The distance to the next band is the least at one k-point, among the states within 0.1 eV of the edge.", "A density-of-states mass is that of one band with both spins which would hold as many carriers.", "The moments are held in their order, which a real crystal may have lost at 300 K. Another order, even of nearly the same energy, can halve or double a heavy mass.", "Coordinates of k are in the reciprocal axes of the conventional cell.", "The remaining notes are on the crystal's structure and ground state.", "Without a U, the gap in r²SCAN+rVV10 of a compound with moments on an open d shell can be several times too narrow.", "r²SCAN+rVV10 can choose the wrong magnetic order, or give one to a crystal that really has none."], "caution": "Some of these results are doubtful; see the notes after them.", "values": {"electron_mass_mₑ": 3.0, "electron_masses_by_direction_mₑ": {"at 16° from [10−1]": 1.4, "along b": 6.6, "at 13° from [101]": 7.3}, "electron_density_of_states_mass_mₑ": 3.9, "effective_density_of_conduction_states_at_300_K_per_cm3": 1.9e+20, "conduction_bottom_at": "near k = (0.47, 0, −0.39)", "distance_to_the_next_conduction_band_of_its_spin_eV": 0.04, "distance_to_the_conduction_bottom_of_the_other_spin_eV": 0.82, "hole_mass_mₑ": 1.1, "hole_masses_by_direction_mₑ": {"along [10−1]": 0.54, "along b": 1.8, "at 2° from [101]": 2.5}, "hole_density_of_states_mass_mₑ": 1.2, "effective_density_of_valence_states_at_300_K_per_cm3": 3.4e+19, "valence_top_at": "near k = (0.2, 0, 0.24)", "distance_to_the_next_valence_band_of_its_spin_eV": 0.21, "distance_to_the_valence_top_of_the_other_spin_eV": 0.12}, "structure": {"cell": {"a": 7.14, "b": 13.652, "c": 6.774, "beta": 102.22}, "sites": [["K", "4e", 0, 0.2492, 0.25], ["Na", "4e", 0, 0.5723, 0.25], ["V", "4e", 0, 0.9446, 0.25], ["Se", "4e", 0, 0.7773, 0.25], ["Se", "8f", 0.2182, 0.0422, 0.4949]], "relaxed_in": "r²SCAN+rVV10", "starting_structure": "a calculated one, made by putting other elements into a structure from the Materials Project or the Crystallography Open Database and relaxing it with the learned potential PET-OMat"}, "ground_state": {"method": "r²SCAN+rVV10", "program": "dft", "energy_above_hull_meV_per_atom": 53, "magnetic_order": "ferromagnetic"}, "notes_on_the_results": {"notes": ["HSE06 puts the valence top at Γ, so the holes' masses may differ from these.", "The gap of these bands, 0.38 eV, is well under HSE06's, 1.12, but HSE06 can overstate the gaps of such compounds, so either may be the nearer.", "The real crystal may be a metal, without these band edges."]}, "run_times": {"this_property": ["r²SCAN+rVV10 single point with band energies, 6 runs (12 atoms, 160 k-points, spin-polarised): from 21 s (bands at 2 k-points) to 58 s (bands at 287 k-points) on 16 vCPUs (Intel Xeon), summing to 4.5 min.", "BoltzTraP2, band interpolation and Boltzmann transport (12 atoms, 6 bands, 561 irreducible k-points): 5 s on 4 vCPUs (Intel Xeon).", "Together these used 72 vCPU-minutes."]}}